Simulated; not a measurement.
{"property": "how strain changes a point defect's energies", "host": "fcc Pt", "formula": "Pt", "defect": "Cd on a site of Pt", "symbol": "Cd_Pt", "method": "Plane-wave PAW DFT, in a supercell of 108 sites with 6×6×6 k-points, Methfessel–Paxton smearing of 0.2 eV and the defect's own symmetry, at 0 K and without vibrations, dispersion or spin–orbit coupling. It started on that site and was rattled and relaxed, and no other site was searched. PBEsol relaxed the atoms to 0.005 eV/Å without strain, and to 0.01 at each strain of the series. r²SCAN and RPBE each moved the atoms again, without strain. Each method has its own lattice and elastic constants, and its cutoff's middle is 390 eV in PBEsol, 570 eV in r²SCAN and 390 eV in RPBE. Each relaxed cell was searched for lower electronic states of that symmetry. A strained one starts from the unstrained structure and magnetic order, so another form may come lower under strain. Dipoles come from the stress less the perfect supercell's, averaged over the defect's own symmetry.", "known_error": "On about 4×4×4 k-points the main method (PBEsol, or RPBE in Fe, Co and Ni) missed 63 measured volumes of solutes and vacancies in elemental metals by just over 25% of their mean size on average, with every clear sign right, which narrowly fails a mark that was set beforehand. It was worst in iron and for both vacancies that were checked, whose contractions came out about twice the measured ones. No compound was checked. The series' departures from straight lines depend on the k-mesh, and are unsure.", "definitions": "Strain and stress are positive in tension. The conventional cell's a lies along x and its b in the plane of x and y, and tensors are listed as xx, yy, zz, yz, xz and xy. The elastic dipole is minus the formation energy's slope in the strain, with the atoms' chemical potentials fixed. The relaxation volume is that energy's slope in the pressure, where 1 Å³ is 6.24 meV/GPa. It's the crystal's change of volume at a fixed number of sites. An atom's listed neighbours are only its nearest, and may leave out bonds that are over about a tenth longer. Under biaxial strain the crystal is a film on the named plane with a free face, and under uniaxial stress a bar along the named direction with free sides, both by linear elasticity.", "notes": ["r²SCAN has no value for the defect, since the perfect supercell fell into another electronic state."], "host_crystal": {"space_group": "Fm-3m", "a_b_c_Å": {"PBEsol": [3.918, 3.918, 3.918], "r²SCAN": [3.94, 3.94, 3.94], "RPBE": [3.992, 3.992, 3.992]}, "volume_per_atom_Å3": {"PBEsol": 15.03, "r²SCAN": 15.29, "RPBE": 15.91}, "bulk_modulus_GPa": {"PBEsol": 288, "r²SCAN": 272, "RPBE": 231}, "elastic_constants_in_PBEsol_GPa": {"C11": 359, "C12": 253, "C44": 76}}, "structure_in_PBEsol": {"point_group_within_0.04_Å": "m-3m", "in_words": "One Cd has 12 Pt at 2.79 Å, and lies on a site of Pt, which in the perfect crystal has 12 neighbours at a mean 2.77 Å.", "nearest_atoms_Å": ["Cd 0.00 0.00 0.00", "Pt 1.97 1.97 0.00", "Pt 1.97 0.00 1.97", "Pt 1.97 0.00 -1.97", "Pt -1.97 1.97 0.00", "Pt -1.97 -1.97 0.00", "Pt 0.00 -1.97 -1.97", "Pt -1.97 0.00 1.97", "Pt 0.00 1.97 1.97", "Pt 0.00 -1.97 1.97", "Pt 1.97 -1.97 0.00", "Pt -1.97 0.00 -1.97", "Pt 0.00 1.97 -1.97"]}, "Bader_charges_and_volumes_in_PBEsol": "Cd +0.65 e and 12.6 Å³", "elastic_dipole_eV": {"PBEsol": [4.7, 4.7, 4.7, 0.0, 0.0, 0.0], "RPBE": [4.8, 4.8, 4.8, 0.0, 0.0, 0.0]}, "relaxation_volume_Å3": {"PBEsol": 2.6, "RPBE": 3.4}, "slopes_of_the_formation_energy": {"meV_per_%_of_biaxial_strain": {"(1 1 1)": {"PBEsol": -37, "RPBE": -36}}, "meV_per_%_of_strain_under_uniaxial_stress": {"[1 0 0]": {"PBEsol": -8, "RPBE": -8}}}, "agreement_of_the_methods": "Each of the defect's volumes and slopes has 2 methods. Of the 3 that aren't close to zero, they agree on every sign, and their range is a median 3% of the largest size.", "series_in_PBEsol": {"hydrostatic_pressure": {"volume_change_%": [-1.5, 0.0, 1.5], "pressure_GPa": [4.5, 0.0, -4.13], "defect": {"change_in_formation_energy_meV": [70, 0, -72], "mean_distance_from_Cd_to_its_12_nearest_Pt_Å": [2.77, 2.786, 2.802]}}, "biaxial_strain_on_(1 1 1)": {"strain_%": [-2.0, -1.0, 0.0, 1.0, 2.0], "stress_GPa": [-8.05, -3.65, 0.0, 3.17, 6.1], "volume_change_per_unit_strain": 0.78, "defect": {"change_in_formation_energy_meV": [93, 42, 0, -31, -50], "mean_distance_from_Cd_to_its_12_nearest_Pt_Å": [2.771, 2.778, 2.786, 2.795, 2.803]}}, "uniaxial_stress_along_[1 0 0]": {"strain_%": [-1.0, 0.0, 1.0], "stress_GPa": [-1.44, 0.0, 1.56], "volume_change_per_unit_strain": 0.17, "defect": {"change_in_formation_energy_meV": [8, 0, -8], "mean_distance_from_Cd_to_its_12_nearest_Pt_Å": [2.784, 2.786, 2.788]}}}, "run_times": ["PBEsol relaxation, in the DFT code (108 atoms): 29 s on 32 vCPUs (AMD EPYC).", "PBEsol relaxation and search for lower states of the perfect supercell, in the DFT code (108 atoms): 134 s on 32 vCPUs (AMD EPYC).", "PBEsol relaxation and search for lower states, in the DFT code (108 atoms): 966 s on 32 vCPUs (Intel Xeon).", "PBEsol relaxations and searches for lower states under strain of the perfect supercell, in the DFT code, 3 runs (108 atoms): 250 to 913 s each on 32 vCPUs (AMD EPYC).", "PBEsol relaxations and searches for lower states under strain, in the DFT code, 3 runs (108 atoms): 623 to 1,292 s each on 32 vCPUs (AMD EPYC, Intel Xeon).", "r²SCAN relaxation and search for lower states of the perfect supercell, in the DFT code (108 atoms): 487 s on 32 vCPUs (Intel Xeon).", "r²SCAN relaxation and search for lower states, in the DFT code (108 atoms): 914 s on 32 vCPUs (Intel Xeon).", "RPBE relaxation and search for lower states of the perfect supercell, in the DFT code (108 atoms): 155 s on 32 vCPUs (AMD EPYC).", "RPBE relaxation and search for lower states, in the DFT code (108 atoms): 1,078 s on 32 vCPUs (Intel Xeon)."]}